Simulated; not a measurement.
{"property": "binding of a point defect to a dislocation", "host": "BAs", "host_structure": "zinc-blende", "dislocation": "30° Shockley partial", "burgers_vector": "1/6⟨112⟩, 1.95 Å long", "line": "⟨110⟩", "glide_plane": "{111}", "core": "B core", "form": "glide set, with its core atoms paired along the line", "defect": "Cu in place of B", "series": ["Substitutes for B, and its vacancy, at the 30° Shockley partial (B core) in BAs, by defect", "Cu in place of B at the dislocations of BAs, by dislocation"], "definition": "The defect's energy in the perfect crystal less that at its best place found at the core, each over the same cell without it, so that a positive value means attraction. The defect is defined by the atoms added and removed, and may take any shape. The main value has the Fermi level at the middle of each method's own gap, and on each side the charge that HSE06 makes stable there, among those found. The cores' own bands keep their filling.", "cell": "A periodic cell of 576 atoms, 13.5 Å long along the line, has two straight dislocations of opposite sign, joined by a ribbon of intrinsic stacking fault. Each lies 16 Å from the nearest other, and the cell was strained to cancel its mean stress, except along the line. The two cores are chemically unlike, and can carry opposite charges, which shifts each one's electrostatic potential. One dislocation takes the defect.", "method": "Plane-wave PAW DFT in our DFT code, at 0 K, with no vibrations or spin–orbit coupling. Every run has a cutoff of 330 eV (the middle of its fade, and below the program's default for many elements), with our DFT code's larger frozen core for As, and Gaussian smearing of 0.01 eV. r²SCAN relaxed the structures, at its own lattice. The values in HSE06 and a dielectric-dependent r²SCAN hybrid (10.7% exact exchange, which is 1/ε∞ in r²SCAN) are single points on those. Each supercell's energy follows our DFT code's search for lower electronic states, magnetic ones included. The reference is a perfect supercell of 576 atoms with the same length along the line. Forces are under 0.02 eV/Å, at the k-point (¼, ¼, ¼). Charged cells have Kumagai and Oba's correction, with r²SCAN's static permittivity (a mean of 9.4), and the two cells are aligned by the potential at the atoms farthest from the cores. A charge counts only where our own test finds its carriers bound to the defect, and not spread through the cell or along a core. A carrier that only a hybrid's own relaxation would trap is missed.", "search": "At the core the learned potential PET-MAD made 62 relaxations, from unlike sites and from random leaps. At each charge of the main search another learned potential relaxed 42 starts. DFT relaxed 21 structures: the lowest of those and some sites picked for their strain or bonding, and at other charges its own lowest and some with a bond opened, and some for their likeness to the crystal's best. The perfect crystal was searched likewise, with 9 in DFT.", "known_errors": "This kind of calculation missed its small check against measurements. In Si, r²SCAN binds neutral O 44% and neutral B 90% more strongly than measured, and neutral Au 53% more weakly, though measurements average over sites. A weaker check of sites, mostly against images of nitride alloys, passed with 9 of 10: in eight cases in GaN, AlN and diamond (four from one experiment) r²SCAN puts the solute on the observed side of the core, as its size alone would, and in GaN it picks the dislocation that gathers more Al, but not the one that gathers more Mg. Binding energies in other hosts, and the charge levels, are unchecked. In 15 repeats, a cell with 1.8 times the atoms changed r²SCAN's binding by 0.025 eV (3%) on average, and by up to 0.08 eV (20%) for a charged dopant in GaAs. In 5, a longer line changed it by 0.016 eV (1%) on average. In 29 random cases, two searches from different seeds, one twice as wide and neither with exchanges of atoms, gave main values within 0.05 eV in 25. For a vacancy and an interstitial in SiC they differed by 0.6 and 0.7 eV (19 and 66%). In 6 cases the energy at some charge differed by over 0.1 eV, so the other charges and the levels are less sure. On 67 bindings in 14 semiconductors, r²SCAN in VASP differed by 0.024 eV (2%) on average, and at most by 0.18 eV (43%), for Cu in InP. That leaves out five in which VASP ended in another spin state, and those in which it gave no value. In 58 tests of r²SCAN, PBEsol and RPBE on small cells, these settings gave forces within 0.5% of those at 600 eV with the default cores.", "doubts": ["Some of these results are doubtful; see the notes after them."], "charge": {"at_the_core": 0, "in_the_perfect_crystal": -1}, "binding_energy_eV": {"r²SCAN": 1.05, "HSE06": 1.1, "dielectric-dependent r²SCAN hybrid": 1.04}, "agreement": "All find attraction. They span 0.06 eV, or 6% of their mean size.", "by_charge": {"+2": {"r²SCAN at the core": "2 B + 4 As at 2.10–2.59 Å, 0.0 μB, but not stable while the clean core is neutral, so the core itself may hold these carriers", "r²SCAN in the perfect crystal": "4 As at 2.22–2.25 Å, 0.0 μB, and metastable, as freeing carriers to a band gains 0.16 eV"}, "+1": {"r²SCAN at the core": "4 As at 2.27–2.29 Å, 1.0 μB, but not stable while the clean core is neutral, so the core itself may hold these carriers", "r²SCAN in the perfect crystal": "4 As at 2.22–2.25 Å, 1.0 μB"}, "0": {"r²SCAN at the core": "4 As at 2.26–2.30 Å, 0.0 μB", "r²SCAN in the perfect crystal": "4 As at 2.23 Å, 0.0 μB", "binding_eV": {"r²SCAN": 1.43, "HSE06": 1.59}}, "−1": {"r²SCAN at the core": "4 As at 2.25–2.28 Å, 1.0 μB", "r²SCAN in the perfect crystal": "4 As at 2.22–2.23 Å, 1.0 μB", "binding_eV": {"r²SCAN": 1.01, "HSE06": 1.09}}, "−2": {"r²SCAN at the core": "changes the other dislocation's bonds, probably by passing carriers to it", "r²SCAN in the perfect crystal": "4 As at 2.21 Å, 0.0 μB"}}, "charge_levels": {"about": "Transitions between the charges that count, in eV above the perfect crystal's valence edge, so with no shallow, hydrogen-like ones. HSE06 has only the charges that r²SCAN makes stable, or nearly so, in or near its gap, at the core or in the crystal. The core's are given only within the window in which the clean core stays neutral, as judged by the clean array's bands and by opening a bond to trap two carriers.", "r²SCAN": {"crystal's_gap": 1.4, "in_the_perfect_crystal": {"0/−1": 0.32, "−1/−2": 0.82}, "window": [0.11, 0.7], "at_the_core": "none found", "binding_eV_with_the_Fermi_level_at_the_window's_ends": [1.43, 1.05]}, "HSE06": {"crystal's_gap": 1.84, "in_the_perfect_crystal": {"0/−1": 0.42, "−1/−2": 1.03}, "window": [0.12, 1.16], "at_the_core": {"0/−1": 0.93}, "binding_eV_with_the_Fermi_level_at_the_window's_ends": [1.59, 0.96]}}, "by_place": {"about": "r²SCAN's binding at each unlike place that it relaxed, with the charge 0 there and in the perfect crystal.", "columns": ["x from the core's middle (Å)", "y", "the clean site's volume (% over the crystal's)", "nearest atoms", "binding (eV)"], "rows": [[1.6, -2.4, 6.6, "4 As at 2.26–2.30 Å", 1.43], [1.6, -2.5, 5.1, "4 As at 2.26–2.29 Å", 1.19], [0.4, 0.4, -7.4, "2 B + 4 As at 2.08–2.59 Å", 1.06], [-0.1, 0.4, -8.0, "2 B + 4 As at 2.07–2.63 Å", 0.99], [-8.7, 8.5, 0.0, "4 As at 2.22–2.25 Å", 0.03, "between the dislocations"]]}, "structures_in_r²SCAN": {"about": "Of the main states. Atoms are given in Å from the guest, with z along the line, and at the core y normal to {111}. The crystal's nearest neighbours are 2.07 Å apart. A Löwdin charge depends on its basis, and suits only a comparison of the two places.", "clean_core": {"period_ang": 6.77, "in_6.77_ang_of_line": {"rings_of_3_4_5_or_7_atoms": {"5": 3}, "atoms_without_their_four_usual_neighbours": {"B bonded to 3 As and 1 B": 2}}, "shortest_and_longest_bonds_ang": {"B–As": [2.0, 2.19], "B–B": [1.82, 1.82]}, "least_and_greatest_bond_angle_deg": [87, 130]}, "at_the_core": {"ang_from_the_core's_middle": 2.9, "side": "away from the extra half-plane (stretched)", "clean_site's_Voronoi_volume_percent_over_the_crystal's": 6.6, "clean_site's_neighbours": {"As": 4}, "electron's_potential_energy_at_the_clean_site_over_the_far_atoms'_eV": -0.07, "nearest_atoms": "4 As at 2.26–2.30 Å", "ang_off_its_site": 0.08, "host_atoms_that_moved_over_0.3_bonds": 0, "Lowdin_charge_e": 0.79, "moment_added_to_the_cell_muB": 0.0, "atoms": ["Cu 0.00 0.00 0.00", "As 1.09 -0.92 -1.75", "As 0.17 2.17 0.63", "As 1.20 -0.71 1.80", "As -2.15 -0.67 -0.45", "B 1.17 2.67 -1.23", "B -3.07 -0.01 1.25", "B 0.06 -0.09 -3.37", "B 1.02 -2.81 1.62", "B 0.10 -0.02 3.42", "B 3.04 -0.13 -1.58", "B -2.01 -2.78 -0.31", "B 1.02 -2.94 -1.80", "As 0.30 1.98 -3.03", "B 3.14 -0.09 1.85", "B -1.52 2.96 1.52", "As -1.94 -0.68 3.03"]}, "in_the_perfect_crystal": {"nearest_atoms": "4 As at 2.22–2.23 Å", "ang_off_its_site": 0.02, "host_atoms_that_moved_over_0.3_bonds": 0, "Lowdin_charge_e": 0.8, "moment_added_to_the_cell_muB": 1.0, "guest's_Hirshfeld_moment_muB": 0.23, "charge_correction_eV": 0.1, "atoms": ["Cu 0.00 0.00 0.00", "As 0.00 2.22 -0.05", "As -2.09 -0.74 0.04", "As 1.06 -0.80 1.79", "As 1.11 -0.73 -1.79", "B 0.02 -0.03 3.39", "B 0.04 -0.01 -3.39", "B -0.97 2.79 1.68", "B -2.96 -0.01 -1.68", "B 1.97 2.80 -0.02", "B -1.98 -2.79 0.01", "B 1.02 -2.78 -1.71", "B 2.97 -0.03 1.71", "B -2.99 -0.02 1.72", "B -0.98 2.83 -1.72", "B 1.02 -2.83 1.74", "B 3.01 -0.02 -1.74"]}}, "notes_on_the_results": {"doubts": ["In r²SCAN the clean cell would itself take up charge at that Fermi level, so the neutral line isn't the true reference there."]}, "run_times": ["r²SCAN relaxation of the host alone in the dipole's cell, with a search for lower electronic states, in our DFT code (576 atoms): 33 s on one H100.", "a search of a defect's sites and shapes, with the learned potential PET-MAD, 2 runs (576 atoms): 267 to 299 s each on 16 vCPUs (AMD EPYC 9755).", "r²SCAN relaxation of the defect in the dipole's cell, with a search for lower electronic states, in our DFT code, 21 runs (576 atoms): 33 to 129 s each on one H100.", "relaxations with a learned potential, and not DFT, 10 runs (576 atoms): 4 to 8 s each on one shared H100.", "r²SCAN relaxation of the host after the guest has left, in the dipole's cell, with a search for lower electronic states, in our DFT code (576 atoms): 23 s on one H100.", "HSE06 single point of the defect in the dipole's cell, with a search for lower electronic states, in our DFT code, 5 runs (576 atoms): 52 to 173 s each on one H100.", "HSE06 single point of the host alone in the dipole's cell, with a search for lower electronic states, in our DFT code (576 atoms): 39 s on one H100.", "r²SCAN relaxation of carriers that the clean core traps, in the dipole's cell, with a search for lower electronic states, in our DFT code, 2 runs (576 atoms): 32 to 42 s each on one H100.", "dielectric-dependent r²SCAN hybrid single point of the defect in the dipole's cell, with a search for lower electronic states, in our DFT code (576 atoms): 73 s on one H100.", "dielectric-dependent r²SCAN hybrid single point of the host alone in the dipole's cell, with a search for lower electronic states, in our DFT code (576 atoms): 48 s on one H100.", "r²SCAN relaxation of the host alone in the perfect supercell, with a search for lower electronic states, in our DFT code (576 atoms): 20 s on one H100.", "r²SCAN relaxation of the defect in the perfect supercell, with a search for lower electronic states, in our DFT code, 9 runs (576 atoms): 29 to 80 s each on one H100.", "HSE06 single point of the defect in the perfect supercell, with a search for lower electronic states, in our DFT code, 5 runs (576 atoms): 47 to 512 s each on one H100.", "HSE06 single point of the host alone in the perfect supercell, with a search for lower electronic states, in our DFT code (576 atoms): 38 s on one H100.", "dielectric-dependent r²SCAN hybrid single point of the defect in the perfect supercell, with a search for lower electronic states, in our DFT code (576 atoms): 79 s on one H100.", "dielectric-dependent r²SCAN hybrid single point of the host alone in the perfect supercell, with a search for lower electronic states, in our DFT code (576 atoms): 47 s on one H100."]}